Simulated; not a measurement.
{"formula": "Ru7B3", "space_group": "P6_3mc", "property": "surface energy and work function", "of": {"face": "(0 0 0 1)", "terminations": ["4 Ru, with 3 Ru at 0.81 Å beneath it as cut", "3 B, with 3 Ru at 0.42 Å beneath it as cut"]}, "method": {"name": "r²SCAN on a slab", "program": "dft", "known_error": "In our r²SCAN tests, work functions were 0.2 eV too low on average and up to 0.7 (37 faces of 16 crystals), and five elements' mean surface energies within 21% of measurement; compounds' are untested."}, "notes": ["The surface stress is rough: in our test on one face of a metal, it went from 0.8 to 1.9 N/m with the mesh and the thickness.", "The cut breaks 43.6 Ru–Ru (2.60 to 2.85 Å) and 24.9 Ru–B (2.12 to 2.65 Å) bonds per nm², for the two new faces together.", "The slab's two sides differ, so its energy and stress are their means, and any pair of numbers is in the order of the terminations.", "The slab is bare and stoichiometric. A learned potential (PET-OMat) chose its cut and starting positions, from which r²SCAN relaxed it, with its middle held. A reconstruction may have been missed, and no other thickness was tried."], "structure": {"cell": {"a": 7.46, "c": 4.703}, "sites": [["Ru", "2b", "1/3", "2/3", 0], ["Ru", "6c", 0.1214, 0.8786, 0.1712], ["Ru", "6c", 0.457, 0.543, 0.4977], ["B", "6c", 0.1897, 0.8103, 0.7607]], "relaxed_in": "r²SCAN", "starting_structure": "a measured one from the Crystallography Open Database", "slab": {"atoms": 60, "thickness_A": 14.1, "surface_cell": {"a": 7.46, "b": 7.46, "gamma": 120.0}}}, "values": {"mean_surface_energy_J_per_m2": 2.72, "work_function_eV": [4.65, 5.11], "mean_tensile_surface_stress_averaged_over_directions_N_per_m": 0.7, "outer_atoms_move_out_from_slab_middle_A": [{"Ru": {"least": -0.24, "greatest": -0.04}}, {"B": -0.28}]}, "ground_state": {"method": "r²SCAN", "program": "dft", "energy_above_hull_meV_per_atom": 72, "magnetic_order": "none"}, "run_times": {"this_property": ["The learned potential PET-OMat, first guess at the structure, which DFT may not use (20 atoms): 16 s on 4 vCPUs (AMD EPYC).", "The learned potential PET-OMat, screening and relaxations of candidate slabs, 4 runs: from 44 s (at most 112 atoms, 1 face) to 2.0 min (at most 112 atoms, 9 faces) on 16 vCPUs (AMD EPYC), summing to 4.6 min.", "r²SCAN relaxation in a fixed cell, 4 runs (cell with vacuum): from 64 s (60 atoms, 25 k-points, 8 steps) to 2.0 min (60 atoms, 25 k-points, 7 steps) on 16 vCPUs (AMD EPYC), summing to 5.9 min.", "r²SCAN single point, 7 runs: from 22 s (20 atoms, 896 k-points) to 2.0 min (60 atoms, 64 k-points, cell with vacuum) on 16 vCPUs (AMD EPYC), summing to 8.9 min.", "Together these used 5.2 vCPU-hours.", "These runs were for 4 cuts of its faces together."]}}